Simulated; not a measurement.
{"formula": "C2H6K3O8P", "space_group": "P-1", "property": "surface energy and band edges", "of": {"face": "(1 -1 0)", "termination": "H (out of H2O2), with K at 0.13 Å, H (out of HO) at 0.31 Å, O (out of HO) at 0.75 Å, HO2 (out of H2O2) at 1.11 Å and KH at 1.32 Å beneath it as cut"}, "method": {"name": "r²SCAN+rVV10 on a slab", "program": "dft"}, "notes": ["The cut isn't flat, but goes round some atoms.", "The slab is bare and stoichiometric. A learned potential (PET-OMat) chose its cut and starting positions, from which r²SCAN+rVV10 relaxed it, with its middle held.", "The remaining notes are on the crystal's structure and ground state.", "The gap in r²SCAN+rVV10 is typically 20 to 30% too narrow, by our tests."], "caution": "Some of these results are doubtful; see the notes after them.", "structure": {"cell": {"a": 7.179, "b": 7.369, "c": 9.238, "alpha": 86.38, "beta": 79.73, "gamma": 81.03}, "sites": [["K", "2i", 0.0545, 0.1338, 0.1643], ["K", "2i", 0.2937, 0.4645, 0.7727], ["K", "2i", 0.4179, 0.9995, 0.794], ["H", "2i", 0.0565, 0.8789, 0.4227], ["H", "2i", 0.1119, 0.6383, 0.4291], ["H", "2i", 0.227, 0.3333, 0.325], ["H", "2i", 0.3093, 0.3494, 0.0725], ["H", "2i", 0.3467, 0.2299, 0.4411], ["H", "2i", 0.4735, 0.7219, 0.9885], ["C", "2i", 0.1734, 0.7653, 0.3967], ["C", "2i", 0.3234, 0.7744, 0.4926], ["P", "2i", 0.1282, 0.6881, 0.1341], ["O", "2i", 0.0673, 0.1957, 0.8472], ["O", "2i", 0.1205, 0.4867, 0.1806], ["O", "2i", 0.2475, 0.7164, 0.983], ["O", "2i", 0.2519, 0.768, 0.2436], ["O", "2i", 0.2593, 0.7916, 0.6275], ["O", "2i", 0.2658, 0.2127, 0.3689], ["O", "2i", 0.3941, 0.2532, 0.0132], ["O", "2i", 0.4973, 0.7589, 0.4339]], "relaxed_in": "r²SCAN+rVV10", "starting_structure": "a measured one from the Crystallography Open Database", "slab": {"atoms": 200, "thickness_A": 23.5, "surface_cell": {"a": 9.24, "b": 11.06, "gamma": 99.1}}}, "values": {"surface_energy_J_per_m2": null, "ionisation_energy_eV": null, "electron_affinity_eV": null}, "ground_state": {"method": "r²SCAN+rVV10", "program": "dft", "energy_above_hull_meV_per_atom": 66, "magnetic_order": "none"}, "notes_on_the_results": {"notes": ["More than 3.5 Å below the face, neighbouring atoms move 0.5 Å against each other as the slab relaxes, so it may no longer be a piece of this crystal. So its figures are unreliable, and none is given as a value.", "The cut breaks 13.9 K–O (2.68 to 2.92 Å) bonds per nm², besides 2.0 K–O (3.42 Å) contacts and 4.0 H···O (1.75 to 1.88 Å) hydrogen bonds, for the two new faces together."], "on_the_method": {"known_error": "None applies, since it gives no value."}}, "run_times": {"this_property": ["The learned potential PET-OMat, first guess at the structure, which DFT may not use (40 atoms): 16 s on 4 vCPUs (AMD EPYC).", "The learned potential PET-OMat, screening and relaxations of candidate slabs, 4 runs: from 4.3 min (at most 128 atoms, 1 face) to 33 min (at most 128 atoms, 12 faces) on 16 vCPUs (AMD EPYC), summing to 56 min.", "r²SCAN+rVV10 relaxation in a fixed cell, 12 runs (cell with vacuum): from 55 s (80 atoms, 6 k-points, 11 steps) to 2.8 min (200 atoms, 4 k-points, 11 steps) on 16 vCPUs, summing to 19 min.", "r²SCAN+rVV10 single point, 20 runs: from 9 s (40 atoms, 36 k-points) to 71 s (200 atoms, 6 k-points, cell with vacuum) on 16 vCPUs (AMD EPYC), summing to 11 min.", "r²SCAN+rVV10 single point with band energies, 8 runs: from 7 s (40 atoms, 12 k-points, bands at 1 k-point) to 3.0 min (200 atoms, 6 k-points, bands at 14 k-points, cell with vacuum) on 16 vCPUs (AMD EPYC), summing to 11 min.", "HSE06 single point with band energies (40 atoms, 12 k-points, bands at 1 k-point): 19 s on 16 vCPUs (AMD EPYC).", "HSE06 single point, 5 runs (4 k-points, cell with vacuum): from 63 s (80 atoms) to 3.3 min (120 atoms) on 16 vCPUs (AMD EPYC), summing to 7.8 min.", "Together these used 28 vCPU-hours.", "These runs were for 6 cuts of its faces together."]}}